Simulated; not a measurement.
{"formula": "CuAgZn6", "space_group": "Pmm2", "property": "Bader charges", "method": {"name": "r²SCAN, with Bader's analysis of the density", "program": "our DFT code", "known_error": "In our tests on over 100 crystals, our DFT code's and VASP's mean charges of an element differed by 0.01 e in the median, and by about 0.3 e at most, in perchlorates, where our DFT code's match a calculation with all the electrons."}, "notes": ["A Bader charge is not an oxidation state: in a salt it's usually smaller, and in an alloy it also counts how the atoms share the space.", "Our own script averages the atoms' charges, and gives any maximum of the density on a bond between two like atoms of a non-metal or metalloid to those atoms.", "Electrons between the atoms, as in an electride, count as an atom's unless the density has a maximum there."], "values": {"mean_charges_e": {"Cu": -0.19, "Ag": -0.39, "Zn": 0.1}, "mean_basin_volumes_Å3": {"Cu": 13.6, "Ag": 17.5, "Zn": 13.5}}, "structure": {"cell": {"a": 4.293, "b": 5.521, "c": 4.72}, "sites": [["Cu", "1a", 0, 0, 0], ["Ag", "1d", 0.5, 0.5, 0.3289], ["Zn", "1b", 0, 0.5, 0.9753], ["Zn", "1c", 0.5, 0, 0.3142], ["Zn", "2g", 0, 0.2358, 0.496], ["Zn", "2h", 0.5, 0.2398, 0.8298]], "relaxed_in": "r²SCAN", "starting_structure": "a calculated one from the Open Quantum Materials Database"}, "ground_state": {"method": "r²SCAN", "program": "our DFT code", "energy_above_hull_meV_per_atom": 12, "magnetic_order": "none"}, "run_times": {"this_property": ["Our DFT code, r²SCAN single point with Bader charges (8 atoms, 784 k-points): 40 s on 4 vCPUs (AMD EPYC)."]}}